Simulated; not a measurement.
{"formula": "Co3Ni4Ir", "space_group": "C2/m", "property": "Bader charges", "method": {"name": "r²SCAN, with Bader's analysis of the density", "program": "our DFT code", "known_error": "In our tests on over 100 crystals, our DFT code's and VASP's mean charges of an element differed by 0.01 e in the median, and by about 0.3 e at most, in perchlorates, where our DFT code's match a calculation with all the electrons."}, "notes": ["Sites are numbered by element in the order of the structure's list, and are given only where an element's atoms differ by 0.05 e or more.", "A Bader charge is not an oxidation state: in a salt it's usually smaller, and in an alloy it also counts how the atoms share the space.", "Our own script averages the atoms' charges, and gives any maximum of the density on a bond between two like atoms of a non-metal or metalloid to those atoms.", "Electrons between the atoms, as in an electride, count as an atom's unless the density has a maximum there.", "The values leave out spin–orbit coupling.", "The remaining notes are on the crystal's structure and ground state.", "r²SCAN puts the magnetic metals Cr, Fe and Co too low in energy beside many of their compounds, so one that has been made can seem unstable, most of all where that element is among its competing phases.", "r²SCAN can give a metal moments that are too large, or that the real one lacks, and can choose the wrong order."], "structure": {"cell": {"a": 16.95, "b": 2.531, "c": 4.319, "beta": 104.58}, "sites": [["Co", "2a", 0, 0, 0], ["Co", "4i", 0.25, 0, 0.249], ["Ni", "4i", 0.1283, 0, 0.4626], ["Ni", "4i", 0.3723, 0, 0.0317], ["Ir", "2d", 0, 0.5, 0.5]], "relaxed_in": "r²SCAN", "starting_structure": "a calculated one from the Alexandria database"}, "values": {"mean_charges_e": {"Co": 0.18, "Ni": -0.01, "Ir": -0.53}, "charges_of_unlike_sites_e": {"Co1": 0.31, "Co2": 0.12}, "mean_basin_volumes_Å3": {"Co": 10.5, "Ni": 10.7, "Ir": 15.4}}, "ground_state": {"method": "r²SCAN", "program": "our DFT code", "energy_above_hull_meV_per_atom": 57, "magnetic_order": "ferromagnetic"}, "run_times": {"this_property": ["Our DFT code, r²SCAN single point with Bader charges (8 atoms, 960 k-points, spin-polarised): 66 s on 16 vCPUs (AMD EPYC)."]}}